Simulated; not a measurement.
{"material": "Pd₂Si on AlP(001)", "family": "semiconductors under one contact", "design": {"semiconductor": "AlP", "face": "(001)", "contact": "Pd2Si"}, "name": "Pd₂Si on AlP(001)", "semiconductor": "AlP", "semiconductor_face": "(001)", "contact": "Pd2Si", "contact_structure": "Fe₂P type", "contact_space_group": "P-62m", "spin": "none, so any magnetic order is left out", "terminating_element": null, "segregated_element": null, "method": "Periodic cells of alternating semiconductor and contact, each with two interfaces and its own orientation of the contact, which takes the strain. The learned potential PET-MAD chose each cell's endings and arrangement. Our DFT code then relaxed all but the semiconductor's middle in r²SCAN (PAW, 480 eV). A barrier joins r²SCAN's Fermi level to the bulk's HSE06 band edges through the electrostatic potential in that middle, with spin–orbit coupling in the valence edge. It and the interface energy are means of the cell's two interfaces. The interface energy is against the bulk semiconductor and the strained contact, whose strain energy is the learned potential's, at the chemical potentials given, and against the pure element for any added atoms. A relaxation has settled once its forces are under 0.12 eV/Å and the next step promises under 0.03 eV, or once they are under 0.35 eV/Å and two steps have gained under 0.03 eV.", "check_against_measurements": {"summary": "The calculated electron barriers were compared with 84 published values, for cleanly laid metals and a few silicides on 16 semiconductors, and their difference between two semiconductors under one contact was 0.42 eV off (root mean square), or 0.38 eV without two partly finished cases. Diamond, SiC, GaN and ZnO were then set aside, as their barriers had been 0.6 to 1.2 eV off in separate checks of changing the contact, and on the other eleven it was 0.30 eV off, against 0.58 eV for predicting none, with barriers that were 0.16 eV too low on average, and nearly 0.4 eV on ZnS, ZnTe and CdTe. The difference between two contacts on one III–V crystal was worse than predicting none, and so was that between two nitrides or other such compounds on Si or Ge. On Ge, counting a later comparison, six of the seven contacts that were calculated under 0.35 eV measure 0.49 to 0.60. The ordered alloys, InAs, GaSb, AlSb, AlP, BP, BAs, BeTe, CdSe, the polar faces of CdS, compound contacts on any of these but Si and Ge, hole barriers, interface energies and the effect of changing the face are unchecked.", "properties": {"electron barrier": {"bar": "missed, with an error in a change of 0.42 eV, against a bar of 0.40 and 1.50 for predicting no change, once two partly finished cases are counted", "least_change_taken_as_resolved": "0.45 eV"}}, "failed": {"a barrier's change between two contacts on one III–V crystal": "an error in a change of 0.22 eV, against a bar of 0.40 and 0.17 for predicting no change", "a barrier's change between two nitrides or other such compounds on Si or Ge": "an error in a change of 0.36 eV, against a bar of 0.40 and 0.26 for predicting no change"}}, "notes": ["every interface is clean and at 0 K; the search lets the outer 3 to 4 Å of each crystal mix, which for a reactive metal can take up most or all of the contact, as that may be only 11 Å thick", "the search is short and can miss the lowest arrangement, and the barriers have no image lowering or band bending", "the k-mesh is shifted to leave out the zone's centre, so states at a band's very edge aren't sampled; a negative barrier means that the Fermi level lies in the band, and its size is rough", "VASP supplied the band edges' small steps from the k-mesh to the true extrema, and the spin–orbit shift"], "electron_barrier_eV": 0.82, "hole_barrier_eV": 1.44, "hse06_band_gap_eV": 2.26, "interface_energy_J_per_m2": 0.97, "values_are": "means over the cells", "cells_without_a_result": 0, "barrier_standard_error_eV": 0.1, "barrier_standard_error_is": "from the 0.14 eV by which such a contact's cells usually scatter", "chemical_potentials_against_the_elements_eV": {"Al": -0.75, "P": -0.75, "Pd": -0.52, "Si": -1.04}, "cells": [{"contact_face": "(11-20)", "contact_strains_percent": [4.2, -2.4], "area_angstrom2": 119.8, "formula": "Al81P72Pd72Si27", "electron_barrier_eV": 0.75, "hole_barrier_eV": 1.51, "interface_energy_J_per_m2": 0.97, "k_mesh": [2, 2, 1], "largest_force_eV_per_angstrom": 0.094, "relaxation_settled": true, "thickest_mixed_layer_angstrom": 0.6, "contact_atoms": 99, "contact_atoms_over_3.6_angstrom_from_the_semiconductors": 55, "structure_from_the_learned_potential": {"lattice_angstrom": [[7.738, 7.738, 0.0], [-7.738, 7.738, 0.0], [0.743, -2.509, 37.755]], "species": ["Pd", "Pd", "Pd", "Pd", "Pd", "Pd", "Si", "Si", "Si", "Si", "Si", "Si", "Si", "Si", "Si", "Pd", "Pd", "Pd", "Pd", "Pd", "Pd", "Pd", "Pd", "Pd", "Pd", "Pd", "Pd", "Pd", "Pd", "Al", "Al", "Al", "Al", "Pd", "Pd", "Al", "Al", "Al", "Pd", "Al", "P", "P", "P", "P", "P", "P", "P", "P", "Al", "Al", "Al", "Al", "Al", "Al", "Al", "Al", "P", "P", "P", "P", "P", "P", "P", "P", "Al", "Al", "Al", "Al", "Al", "Al", "Al", "Al", "P", "P", "P", "P", "P", "P", "P", "P", "Al", "Al", "Al", "Al", "Al", "Al", "Al", "Al", "P", "P", "P", "P", "P", "P", "P", "P", "Al", "Al", "Al", "Al", "Al", "Al", "Al", "Al", "P", "P", "P", "P", "P", "P", "P", "P", "Al", "Al", "Al", "Al", "Al", "Al", "Al", "Al", "P", "P", "P", "P", "P", "P", "P", "P", "Al", "Al", "Al", "Al", "Al", "Al", "Al", "Al", "P", "P", "P", "P", "P", "P", "P", "P", "Al", "Al", "Al", "Al", "Al", "Al", "Al", "Al", "P", "P", "P", "P", "P", "P", "P", "P", "Al", "Al", "Al", "Al", "Al", "Al", "Al", "Al", "P", "P", "P", "P", "P", "P", "P", "P", "Al", "Pd", "Al", "Al", "Al", "Al", "Al", "Al", "Al", "Al", "Pd", "Pd", "Pd", "Pd", "Pd", "Pd", "Pd", "Pd", "Pd", "Pd", "Pd", "Pd", "Pd", "Pd", "Pd", "Pd", "Pd", "Pd", "Si", "Si", "Si", "Si", "Si", "Si", "Si", "Si", "Si", "Pd", "Pd", "Pd", "Pd", "Pd", "Pd", "Pd", "Pd", "Pd", "Pd", "Pd", "Pd", "Pd", "Pd", "Pd", "Pd", "Pd", "Pd", "Si", "Si", "Si", "Si", "Si", "Si", "Si", "Si", "Si", "Pd", "Pd", "Pd", "Pd", "Pd", "Pd", "Pd", "Pd", "Pd", "Pd", "Pd", "Pd"], "cartesian_positions_angstrom": [[-4.896, 6.735, -15.733], [1.009, 1.191, -15.697], [3.62, 3.646, -15.659], [0.347, 12.026, -15.646], [-2.069, 9.375, -15.595], [5.969, 6.263, -15.577], [-4.436, 9.095, -14.866], [0.561, 14.318, -14.867], [1.979, 5.233, -14.84], [1.948, 10.375, -14.817], [-3.326, 5.174, -14.777], [4.538, 7.955, -14.428], [-0.524, 2.806, -14.676], [-1.895, 11.738, -14.629], [-0.547, 7.735, -14.374], [2.06, 7.755, -14.123], [4.817, 10.496, -14.081], [-1.029, 5.187, -14.007], [6.806, 8.293, -13.805], [-2.955, 7.435, -13.791], [1.683, 3.043, -13.657], [2.279, 12.562, -13.65], [4.11, 5.627, -13.62], [-0.279, 10.125, -13.616], [-5.819, 7.804, -13.31], [-3.178, 10.35, -13.078], [-0.597, 13.165, -13.038], [1.426, 5.527, -12.537], [2.421, 10.029, -12.501], [-3.608, 4.018, -11.886], [-1.723, 8.746, -11.91], [-0.23, 3.824, -11.83], [3.178, 7.544, -11.764], [0.519, 7.929, -11.681], [-1.974, 1.984, -11.607], [3.219, 4.048, -11.642], [0.608, 11.519, -11.624], [-7.508, 7.829, -11.586], [-1.887, 6.2, -11.527], [-4.258, 7.529, -11.522], [-3.819, 9.696, -10.426], [3.704, 9.554, -10.385], [0.183, 5.888, -10.366], [-0.026, 13.52, -10.37], [3.878, 5.813, -10.234], [0.045, 2.014, -10.214], [-0.016, 9.722, -10.18], [-3.898, 5.648, -10.148], [5.75, 9.663, -8.956], [-1.911, 13.533, -8.922], [-1.854, 5.832, -8.921], [-5.743, 9.686, -8.898], [1.856, 13.509, -8.884], [1.977, 5.82, -8.832], [-1.972, 9.729, -8.861], [1.922, 9.631, -8.835], [5.8, 7.742, -7.568], [-1.929, 3.868, -7.583], [-5.797, 7.734, -7.556], [-1.936, 7.755, -7.548], [1.951, 3.858, -7.514], [1.923, 11.593, -7.508], [-1.944, 11.64, -7.507], [1.935, 7.728, -7.462], [-0.009, 0.01, -6.168], [-0.011, 3.857, -6.165], [-3.852, 3.877, -6.166], [-3.864, 7.732, -6.157], [3.87, 3.874, -6.132], [3.89, 7.737, -6.144], [-0.017, 7.743, -6.139], [-0.005, 11.604, -6.135], [0.0, 1.935, -4.788], [0.0, 5.804, -4.788], [-3.869, 5.804, -4.788], [-3.869, 9.673, -4.788], [3.869, 5.804, -4.788], [3.869, 9.673, -4.788], [0.0, 9.673, -4.788], [0.0, 13.542, -4.788], [1.935, 13.542, -3.42], [1.935, 1.935, -3.42], [5.804, 9.673, -3.42], [-1.935, 5.804, -3.42], [-1.935, 9.673, -3.42], [-1.935, 13.542, -3.42], [1.935, 5.804, -3.42], [1.935, 9.673, -3.42], [-5.804, 7.738, -2.052], [1.935, 3.869, -2.052], [-1.935, 3.869, -2.052], [-1.935, 7.738, -2.052], [-1.935, 11.608, -2.052], [5.804, 7.738, -2.052], [1.935, 7.738, -2.052], [1.935, 11.608, -2.052], [-3.869, 3.869, -0.684], [-3.869, 7.738, -0.684], [0.0, 0.0, -0.684], [0.0, 3.869, -0.684], [0.0, 7.738, -0.684], [0.0, 11.608, -0.684], [3.869, 3.869, -0.684], [3.869, 7.738, -0.684], [-3.869, 5.804, 0.684], [-3.869, 9.673, 0.684], [0.0, 1.935, 0.684], [0.0, 5.804, 0.684], [0.0, 9.673, 0.684], [0.0, 13.542, 0.684], [3.869, 5.804, 0.684], [3.869, 9.673, 0.684], [5.804, 9.673, 2.052], [-1.935, 5.804, 2.052], [-5.804, 5.804, 2.052], [1.935, 1.935, 2.052], [1.935, 5.804, 2.052], [1.935, 9.673, 2.052], [-1.935, 9.673, 2.052], [5.804, 5.804, 2.052], [-1.935, 3.869, 3.42], [-1.935, 7.738, 3.42], [-5.804, 7.738, 3.42], [1.935, 3.869, 3.42], [1.935, 7.738, 3.42], [1.935, 11.608, 3.42], [-1.935, 11.608, 3.42], [5.804, 7.738, 3.42], [0.0, 0.0, 4.788], [0.0, 3.869, 4.788], [-3.869, 3.869, 4.788], [-3.869, 7.738, 4.788], [3.869, 3.869, 4.788], [3.869, 7.738, 4.788], [0.0, 7.738, 4.788], [0.0, 11.608, 4.788], [-0.009, 1.934, 6.173], [-0.012, 5.809, 6.158], [-3.908, 5.799, 6.156], [-3.864, 9.665, 6.164], [3.882, 5.808, 6.151], [3.889, 9.673, 6.171], [0.025, 9.677, 6.165], [-0.005, 13.541, 6.164], [1.945, 5.842, 7.494], [-1.97, 5.809, 7.494], [-5.807, 9.646, 7.522], [-1.916, 9.673, 7.514], [-1.933, 13.539, 7.53], [1.962, 9.686, 7.539], [1.909, 13.507, 7.55], [5.809, 9.668, 7.564], [1.952, 3.892, 8.815], [-1.907, 7.728, 8.867], [-2.018, 3.903, 8.908], [1.989, 7.764, 8.91], [-1.914, 11.606, 8.897], [-5.819, 7.696, 8.92], [5.823, 7.711, 8.949], [1.898, 11.587, 8.978], [-0.003, 3.96, 10.112], [3.865, 3.939, 10.207], [-3.839, 7.785, 10.21], [0.034, 7.717, 10.238], [3.9, 7.761, 10.328], [0.013, 15.343, 10.328], [-3.919, 3.946, 10.354], [-0.049, 11.478, 10.358], [-0.076, 2.011, 11.408], [0.276, 5.781, 11.538], [-4.008, 9.736, 11.526], [4.007, 5.819, 11.688], [-3.84, 5.967, 11.707], [-0.229, 9.512, 11.723], [3.8, 9.716, 11.788], [0.081, 13.252, 11.932], [1.775, 2.344, 12.831], [7.656, 7.754, 12.904], [-1.776, 2.292, 12.99], [2.156, 5.547, 13.135], [1.652, 9.76, 13.15], [-5.68, 6.629, 13.171], [-1.928, 13.092, 13.226], [-2.506, 9.9, 13.313], [-4.038, 4.141, 13.427], [-0.875, 6.061, 13.508], [1.176, 12.094, 13.939], [-0.611, 8.615, 13.985], [-3.331, 6.445, 14.08], [3.875, 9.449, 14.438], [-1.681, 4.056, 14.792], [-3.819, 11.621, 14.625], [1.203, 3.94, 14.776], [4.067, 6.642, 14.855], [-6.034, 8.961, 14.957], [1.319, 6.801, 15.138], [-1.16, 1.358, 15.17], [-0.895, 14.032, 15.267], [-1.177, 11.265, 15.333], [-3.285, 8.949, 15.582], [1.338, 9.637, 15.695], [-5.876, 6.408, 15.713], [-4.252, 4.143, 15.87], [-1.354, 6.777, 15.888], [1.105, 11.924, 16.438], [2.979, 8.062, 16.494], [-1.019, 9.108, 16.447], [-5.029, 10.504, 16.511], [5.113, 5.188, 16.497], [0.136, 5.138, 16.565], [-3.661, 6.596, 16.577], [-2.694, 2.474, 16.587], [-7.484, 7.931, 16.674], [2.674, 5.242, 17.159], [0.119, 2.772, 17.255], [5.35, 7.761, 17.307], [-2.752, 10.715, 17.735], [-5.182, 8.196, 17.818], [-0.138, 13.321, 17.949], [0.42, 7.703, 17.896], [-2.246, 5.034, 17.892], [2.827, 10.249, 18.047], [0.026, 10.502, 18.145], [-2.395, 7.947, 18.239], [-5.078, 5.343, 18.234], [4.939, 5.502, 18.918], [2.402, 3.046, 18.929], [-0.091, 0.499, 18.969], [3.018, 7.584, 18.878], [0.408, 5.084, 18.948], [-2.227, 2.388, 18.914], [2.682, 5.326, 19.829], [0.08, 2.803, 19.787], [5.318, 7.822, 19.796], [1.368, 9.171, 19.749], [-1.135, 6.661, 19.799], [-3.777, 4.017, 19.71], [-1.26, 11.685, 19.801], [-3.705, 9.239, 19.757], [-6.256, 6.67, 19.751], [-1.126, 9.195, 20.441], [-3.653, 6.572, 20.396], [1.239, 11.818, 20.378], [1.254, 6.902, 21.023], [-1.536, 4.314, 20.928], [3.712, 9.354, 21.022], [-3.602, 11.497, 21.05], [-6.032, 9.02, 21.037], [-0.843, 14.018, 20.9], [4.107, 6.578, 21.532], [1.272, 4.052, 21.567], [-1.157, 1.449, 21.407]]}, "structure_relaxed_in_r2scan": {"lattice_angstrom": [[7.738, 7.738, 0.0], [-7.738, 7.738, 0.0], [0.756, -2.528, 37.744]], "species": ["Pd", "Pd", "Pd", "Pd", "Pd", "Pd", "Si", "Si", "Si", "Si", "Si", "Si", "Si", "Si", "Si", "Pd", "Pd", "Pd", "Pd", "Pd", "Pd", "Pd", "Pd", "Pd", "Pd", "Pd", "Pd", "Pd", "Pd", "Al", "Al", "Al", "Al", "Pd", "Pd", "Al", "Al", "Al", "Pd", "Al", "P", "P", "P", "P", "P", "P", "P", "P", "Al", "Al", "Al", "Al", "Al", "Al", "Al", "Al", "P", "P", "P", "P", "P", "P", "P", "P", "Al", "Al", "Al", "Al", "Al", "Al", "Al", "Al", "P", "P", "P", "P", "P", "P", "P", "P", "Al", "Al", "Al", "Al", "Al", "Al", "Al", "Al", "P", "P", "P", "P", "P", "P", "P", "P", "Al", "Al", "Al", "Al", "Al", "Al", "Al", "Al", "P", "P", "P", "P", "P", "P", "P", "P", "Al", "Al", "Al", "Al", "Al", "Al", "Al", "Al", "P", "P", "P", "P", "P", "P", "P", "P", "Al", "Al", "Al", "Al", "Al", "Al", "Al", "Al", "P", "P", "P", "P", "P", "P", "P", "P", "Al", "Al", "Al", "Al", "Al", "Al", "Al", "Al", "P", "P", "P", "P", "P", "P", "P", "P", "Al", "Al", "Al", "Al", "Al", "Al", "Al", "Al", "P", "P", "P", "P", "P", "P", "P", "P", "Al", "Pd", "Al", "Al", "Al", "Al", "Al", "Al", "Al", "Al", "Pd", "Pd", "Pd", "Pd", "Pd", "Pd", "Pd", "Pd", "Pd", "Pd", "Pd", "Pd", "Pd", "Pd", "Pd", "Pd", "Pd", "Pd", "Si", "Si", "Si", "Si", "Si", "Si", "Si", "Si", "Si", "Pd", "Pd", "Pd", "Pd", "Pd", "Pd", "Pd", "Pd", "Pd", "Pd", "Pd", "Pd", "Pd", "Pd", "Pd", "Pd", "Pd", "Pd", "Si", "Si", "Si", "Si", "Si", "Si", "Si", "Si", "Si", "Pd", "Pd", "Pd", "Pd", "Pd", "Pd", "Pd", "Pd", "Pd", "Pd", "Pd", "Pd"], "cartesian_positions_angstrom": [[-4.881, 6.737, -15.714], [0.995, 1.194, -15.69], [3.598, 3.66, -15.644], [0.341, 12.036, -15.622], [-2.089, 9.411, -15.598], [5.968, 6.268, -15.556], [-4.446, 9.08, -14.877], [0.558, 14.343, -14.863], [1.96, 5.252, -14.83], [1.95, 10.394, -14.816], [-3.319, 5.162, -14.753], [4.517, 7.946, -14.437], [-0.557, 2.795, -14.702], [-1.904, 11.749, -14.595], [-0.553, 7.768, -14.462], [2.07, 7.737, -14.086], [4.821, 10.521, -14.049], [-1.017, 5.174, -14.026], [6.777, 8.298, -13.796], [-2.915, 7.427, -13.809], [1.648, 3.082, -13.702], [2.294, 12.554, -13.675], [4.094, 5.608, -13.616], [-0.285, 10.119, -13.63], [-5.816, 7.825, -13.296], [-3.211, 10.318, -13.081], [-0.585, 13.17, -13.03], [1.4, 5.526, -12.507], [2.396, 10.02, -12.501], [-3.639, 4.002, -11.872], [-1.675, 8.689, -11.977], [-0.261, 3.804, -11.881], [3.217, 7.515, -11.745], [0.588, 7.964, -11.585], [-1.995, 1.984, -11.554], [3.19, 4.032, -11.646], [0.604, 11.527, -11.63], [-7.5, 7.868, -11.572], [-1.875, 6.132, -11.514], [-4.243, 7.515, -11.528], [-3.799, 9.687, -10.438], [3.682, 9.509, -10.381], [0.216, 5.894, -10.343], [-0.055, 13.546, -10.39], [3.874, 5.78, -10.219], [0.039, 2.051, -10.204], [-0.036, 9.788, -10.169], [-3.898, 5.631, -10.148], [5.755, 9.667, -8.951], [-1.914, 13.526, -8.922], [-1.853, 5.82, -8.931], [-5.743, 9.692, -8.926], [1.843, 13.503, -8.925], [1.988, 5.811, -8.816], [-1.982, 9.745, -8.866], [1.904, 9.614, -8.842], [5.8, 7.741, -7.565], [-1.932, 3.868, -7.572], [-5.798, 7.731, -7.58], [-1.933, 7.756, -7.559], [1.958, 3.846, -7.507], [1.916, 11.593, -7.524], [-1.942, 11.643, -7.493], [1.936, 7.724, -7.451], [-0.002, 0.011, -6.183], [-0.01, 3.854, -6.173], [-3.863, 3.88, -6.178], [-3.868, 7.729, -6.177], [3.872, 3.874, -6.135], [3.894, 7.737, -6.148], [-0.022, 7.744, -6.147], [0.0, 11.602, -6.146], [0.0, 1.935, -4.788], [0.0, 5.804, -4.788], [-3.869, 5.804, -4.788], [-3.869, 9.673, -4.788], [3.869, 5.804, -4.788], [3.869, 9.673, -4.788], [0.0, 9.673, -4.788], [0.0, 13.542, -4.788], [1.935, 13.542, -3.42], [1.935, 1.935, -3.42], [5.804, 9.673, -3.42], [-1.935, 5.804, -3.42], [-1.935, 9.673, -3.42], [-1.935, 13.542, -3.42], [1.935, 5.804, -3.42], [1.935, 9.673, -3.42], [-5.804, 7.738, -2.052], [1.935, 3.869, -2.052], [-1.935, 3.869, -2.052], [-1.935, 7.738, -2.052], [-1.935, 11.608, -2.052], [5.804, 7.738, -2.052], [1.935, 7.738, -2.052], [1.935, 11.608, -2.052], [-3.869, 3.869, -0.684], [-3.869, 7.738, -0.684], [0.0, 0.0, -0.684], [0.0, 3.869, -0.684], [0.0, 7.738, -0.684], [0.0, 11.608, -0.684], [3.869, 3.869, -0.684], [3.869, 7.738, -0.684], [-3.869, 5.804, 0.684], [-3.869, 9.673, 0.684], [0.0, 1.935, 0.684], [0.0, 5.804, 0.684], [0.0, 9.673, 0.684], [0.0, 13.542, 0.684], [3.869, 5.804, 0.684], [3.869, 9.673, 0.684], [5.804, 9.673, 2.052], [-1.935, 5.804, 2.052], [-5.804, 5.804, 2.052], [1.935, 1.935, 2.052], [1.935, 5.804, 2.052], [1.935, 9.673, 2.052], [-1.935, 9.673, 2.052], [5.804, 5.804, 2.052], [-1.935, 3.869, 3.42], [-1.935, 7.738, 3.42], [-5.804, 7.738, 3.42], [1.935, 3.869, 3.42], [1.935, 7.738, 3.42], [1.935, 11.608, 3.42], [-1.935, 11.608, 3.42], [5.804, 7.738, 3.42], [0.0, 0.0, 4.788], [0.0, 3.869, 4.788], [-3.869, 3.869, 4.788], [-3.869, 7.738, 4.788], [3.869, 3.869, 4.788], [3.869, 7.738, 4.788], [0.0, 7.738, 4.788], [0.0, 11.608, 4.788], [-0.011, 1.935, 6.17], [-0.009, 5.806, 6.156], [-3.906, 5.798, 6.154], [-3.869, 9.665, 6.162], [3.883, 5.807, 6.148], [3.891, 9.674, 6.17], [0.025, 9.677, 6.161], [-0.004, 13.541, 6.162], [1.947, 5.836, 7.501], [-1.969, 5.806, 7.5], [-5.812, 9.647, 7.531], [-1.918, 9.674, 7.517], [-1.933, 13.537, 7.538], [1.963, 9.689, 7.544], [1.912, 13.51, 7.558], [5.811, 9.667, 7.575], [1.948, 3.891, 8.825], [-1.898, 7.728, 8.859], [-2.023, 3.902, 8.917], [1.996, 7.76, 8.899], [-1.915, 11.604, 8.898], [-5.818, 7.7, 8.923], [5.833, 7.709, 8.953], [1.89, 11.589, 8.981], [-0.008, 3.962, 10.132], [3.868, 3.929, 10.22], [-3.829, 7.792, 10.206], [0.044, 7.714, 10.239], [3.905, 7.751, 10.324], [0.018, 15.348, 10.351], [-3.932, 3.955, 10.367], [-0.055, 11.482, 10.375], [-0.077, 2.009, 11.415], [0.296, 5.789, 11.551], [-4.013, 9.73, 11.53], [4.004, 5.816, 11.683], [-3.862, 5.975, 11.694], [-0.213, 9.512, 11.698], [3.802, 9.703, 11.796], [0.048, 13.225, 11.976], [1.773, 2.382, 12.833], [7.667, 7.749, 12.908], [-1.776, 2.294, 12.987], [2.175, 5.497, 13.139], [1.647, 9.76, 13.141], [-5.683, 6.598, 13.171], [-1.965, 13.084, 13.237], [-2.54, 9.893, 13.347], [-4.047, 4.125, 13.439], [-0.89, 6.11, 13.502], [1.186, 12.074, 13.959], [-0.621, 8.632, 13.993], [-3.348, 6.425, 14.067], [3.912, 9.418, 14.459], [-1.679, 4.066, 14.769], [-3.847, 11.62, 14.668], [1.174, 3.936, 14.782], [4.069, 6.636, 14.846], [-6.022, 8.963, 14.958], [1.322, 6.786, 15.132], [-1.113, 1.423, 15.18], [-0.896, 14.032, 15.258], [-1.181, 11.262, 15.359], [-3.299, 8.931, 15.595], [1.353, 9.625, 15.668], [-5.884, 6.4, 15.705], [-4.228, 4.16, 15.868], [-1.355, 6.773, 15.872], [1.124, 11.901, 16.45], [2.952, 8.049, 16.501], [-1.026, 9.106, 16.443], [-5.046, 10.487, 16.534], [5.107, 5.167, 16.48], [0.128, 5.142, 16.58], [-3.663, 6.601, 16.566], [-2.681, 2.509, 16.587], [-7.455, 7.929, 16.665], [2.689, 5.242, 17.129], [0.155, 2.78, 17.232], [5.324, 7.789, 17.242], [-2.763, 10.7, 17.735], [-5.162, 8.202, 17.817], [-0.135, 13.312, 17.918], [0.415, 7.746, 17.893], [-2.271, 5.058, 17.904], [2.792, 10.282, 18.068], [0.005, 10.512, 18.143], [-2.393, 7.95, 18.246], [-5.087, 5.358, 18.247], [4.945, 5.511, 18.893], [2.408, 3.052, 18.931], [-0.103, 0.5, 18.932], [3.016, 7.589, 18.866], [0.418, 5.094, 18.934], [-2.216, 2.395, 18.884], [2.69, 5.329, 19.819], [0.085, 2.807, 19.774], [5.318, 7.809, 19.765], [1.355, 9.177, 19.759], [-1.124, 6.658, 19.796], [-3.768, 4.016, 19.721], [-1.26, 11.695, 19.81], [-3.701, 9.243, 19.768], [-6.286, 6.672, 19.759], [-1.133, 9.208, 20.449], [-3.638, 6.565, 20.388], [1.233, 11.817, 20.381], [1.246, 6.913, 21.0], [-1.524, 4.328, 20.891], [3.718, 9.351, 20.993], [-3.589, 11.488, 21.043], [-6.023, 9.008, 21.006], [-0.839, 13.996, 20.847], [4.102, 6.579, 21.525], [1.301, 4.04, 21.549], [-1.16, 1.437, 21.38]]}}, {"contact_face": "(10-10)", "contact_strains_percent": [7.0, -1.1], "area_angstrom2": 119.8, "formula": "Al72P64Pd73Si30", "electron_barrier_eV": 0.89, "hole_barrier_eV": 1.37, "interface_energy_J_per_m2": 0.98, "rough_electron_barriers_at_the_semiconductors_upper_and_lower_faces_from_the_field_in_its_middle_eV": [0.95, 0.83], "depth_of_the_deepest_atom_whose_bonding_differs_from_the_bulks_angstrom": 4.0, "k_mesh": [4, 2, 1], "largest_force_eV_per_angstrom": 0.093, "relaxation_settled": true, "thickest_mixed_layer_angstrom": 0.6, "contact_atoms": 103, "contact_atoms_over_3.6_angstrom_from_the_semiconductors": 59, "structure_from_the_learned_potential": {"lattice_angstrom": [[7.738, 0.0, 0.0], [0.0, 15.477, 0.0], [-3.093, 5.58, 35.556]], "species": ["Pd", "Pd", "Pd", "Pd", "Pd", "Pd", "Pd", "Si", "Pd", "Si", "Pd", "Si", "Si", "Si", "Pd", "Pd", "Pd", "Pd", "Pd", "Si", "Si", "Si", "Si", "Pd", "Si", "Pd", "Pd", "Pd", "Pd", "Pd", "Pd", "Pd", "Pd", "Pd", "Pd", "Al", "Al", "Pd", "Al", "Al", "Al", "Al", "Pd", "Al", "Al", "P", "P", "P", "P", "P", "P", "P", "P", "Al", "Al", "Al", "Al", "Al", "Al", "Al", "Al", "P", "P", "P", "P", "P", "P", "P", "P", "Al", "Al", "Al", "Al", "Al", "Al", "Al", "Al", "P", "P", "P", "P", "P", "P", "P", "P", "Al", "Al", "Al", "Al", "Al", "Al", "Al", "Al", "P", "P", "P", "P", "P", "P", "P", "P", "Al", "Al", "Al", "Al", "Al", "Al", "Al", "Al", "P", "P", "P", "P", "P", "P", "P", "P", "Al", "Al", "Al", "Al", "Al", "Al", "Al", "Al", "P", "P", "P", "P", "P", "P", "P", "P", "Al", "Al", "Al", "Al", "Al", "Al", "Al", "Al", "P", "P", "P", "P", "P", "P", "P", "P", "Al", "Al", "Al", "Al", "Al", "Al", "Al", "Al", "P", "P", "P", "P", "P", "P", "P", "P", "Al", "Al", "Al", "Pd", "Al", "Al", "Al", "Al", "Al", "Pd", "Pd", "Pd", "Pd", "Pd", "Pd", "Pd", "Pd", "Pd", "Pd", "Si", "Si", "Pd", "Pd", "Si", "Si", "Pd", "Si", "Pd", "Pd", "Si", "Si", "Pd", "Si", "Pd", "Si", "Si", "Pd", "Pd", "Pd", "Pd", "Pd", "Pd", "Pd", "Pd", "Pd", "Pd", "Pd", "Pd", "Pd", "Si", "Si", "Si", "Si", "Si", "Pd", "Pd", "Pd", "Pd", "Pd", "Pd", "Pd", "Pd", "Pd", "Pd", "Si", "Si", "Si", "Si", "Si", "Pd", "Pd", "Pd", "Pd", "Pd"], "cartesian_positions_angstrom": [[0.942, 8.169, -15.912], [7.126, 11.09, -16.048], [2.912, 14.817, -15.884], [5.705, 14.119, -15.976], [5.717, 8.667, -15.961], [7.351, 5.574, -15.739], [4.352, 11.517, -15.976], [2.073, 12.486, -15.855], [1.551, 2.008, -15.646], [0.482, 15.255, -15.812], [2.757, 4.891, -15.692], [5.014, 6.198, -15.666], [3.268, 9.339, -15.726], [6.828, 2.999, -15.465], [4.398, 1.887, -15.468], [3.434, 7.394, -14.309], [1.664, 10.67, -14.39], [0.209, 13.264, -14.402], [6.904, 0.856, -14.173], [4.487, 15.292, -14.132], [1.064, 6.294, -14.041], [5.775, 12.168, -14.121], [7.098, 9.535, -14.059], [5.398, 4.246, -13.806], [3.049, 3.181, -13.863], [0.658, 3.896, -13.857], [3.429, 12.99, -13.76], [4.635, 9.96, -13.613], [6.254, 7.247, -13.589], [1.831, -0.12, -13.361], [1.194, 8.325, -12.966], [4.811, 1.635, -12.561], [5.819, 14.148, -12.564], [2.676, 5.422, -12.49], [7.103, 11.264, -12.312], [1.369, 12.981, -12.233], [4.259, 7.651, -11.935], [1.942, 2.405, -11.922], [0.014, 0.21, -11.737], [4.401, 11.726, -11.689], [7.247, 3.895, -11.738], [3.507, 15.267, -11.579], [2.138, 10.655, -11.682], [4.29, 3.853, -11.473], [7.242, 7.564, -11.388], [3.949, 9.574, -10.433], [7.724, 9.688, -10.461], [0.008, 13.655, -10.352], [7.688, 2.032, -10.25], [3.843, 5.855, -10.28], [3.907, 1.842, -10.198], [3.942, 13.488, -10.116], [7.65, 5.66, -10.169], [1.932, 9.669, -9.047], [5.844, 9.714, -8.976], [1.899, 1.974, -8.89], [5.898, 13.559, -8.838], [1.904, 5.793, -8.895], [1.91, 13.522, -8.869], [5.82, 1.926, -8.804], [5.75, 5.792, -8.825], [1.911, 7.763, -7.586], [1.927, 11.556, -7.565], [5.78, 7.783, -7.556], [5.827, 11.598, -7.536], [1.952, 0.013, -7.539], [1.935, 3.88, -7.511], [5.857, 15.472, -7.473], [5.768, 3.866, -7.471], [3.865, 11.603, -6.174], [3.88, -0.0, -6.149], [3.845, 3.865, -6.122], [3.843, 7.75, -6.176], [0.017, 11.593, -6.156], [0.048, 0.003, -6.128], [-0.006, 3.871, -6.142], [-0.01, 7.747, -6.175], [3.869, 13.542, -4.788], [3.869, 1.935, -4.788], [3.869, 5.804, -4.788], [3.869, 9.673, -4.788], [0.0, 13.542, -4.788], [0.0, 1.935, -4.788], [0.0, 5.804, -4.788], [0.0, 9.673, -4.788], [5.804, 9.673, -3.42], [5.804, 13.542, -3.42], [5.804, 1.935, -3.42], [5.804, 5.804, -3.42], [1.935, 9.673, -3.42], [1.935, 13.542, -3.42], [1.935, 1.935, -3.42], [1.935, 5.804, -3.42], [5.804, 11.608, -2.052], [5.804, 0.0, -2.052], [5.804, 3.869, -2.052], [5.804, 7.738, -2.052], [1.935, 11.608, -2.052], [1.935, 0.0, -2.052], [1.935, 3.869, -2.052], [1.935, 7.738, -2.052], [0.0, 7.738, -0.684], [0.0, 11.608, -0.684], [0.0, 0.0, -0.684], [0.0, 3.869, -0.684], [3.869, 7.738, -0.684], [3.869, 11.608, -0.684], [3.869, 0.0, -0.684], [3.869, 3.869, -0.684], [0.0, 9.673, 0.684], [0.0, 13.542, 0.684], [0.0, 1.935, 0.684], [0.0, 5.804, 0.684], [3.869, 9.673, 0.684], [3.869, 13.542, 0.684], [3.869, 1.935, 0.684], [3.869, 5.804, 0.684], [1.935, 5.804, 2.052], [1.935, 9.673, 2.052], [1.935, 13.542, 2.052], [1.935, 1.935, 2.052], [5.804, 5.804, 2.052], [5.804, 9.673, 2.052], [5.804, 13.542, 2.052], [5.804, 1.935, 2.052], [1.935, 7.738, 3.42], [1.935, 11.608, 3.42], [1.935, 0.0, 3.42], [1.935, 3.869, 3.42], [5.804, 7.738, 3.42], [5.804, 11.608, 3.42], [5.804, 0.0, 3.42], [5.804, 3.869, 3.42], [3.869, 3.869, 4.788], [3.869, 7.738, 4.788], [3.869, 11.608, 4.788], [3.869, 0.0, 4.788], [7.738, 3.869, 4.788], [7.738, 7.738, 4.788], [7.738, 11.608, 4.788], [7.738, 0.0, 4.788], [3.98, 5.812, 6.175], [3.847, 9.669, 6.23], [3.847, 13.539, 6.138], [3.832, 1.937, 6.111], [7.738, 5.798, 6.169], [7.696, 9.673, 6.225], [7.76, 13.549, 6.141], [7.705, 1.927, 6.142], [1.994, 5.753, 7.415], [5.802, 13.544, 7.446], [1.908, 1.926, 7.474], [5.744, 1.961, 7.476], [1.936, 13.566, 7.539], [1.898, 9.708, 7.61], [5.764, 9.67, 7.654], [5.878, 5.781, 7.677], [5.56, 15.463, 8.772], [2.259, 3.839, 8.746], [1.678, 7.597, 8.864], [5.94, 11.714, 8.904], [1.856, 0.047, 8.903], [2.046, 11.706, 8.984], [6.091, 3.756, 8.974], [5.656, 7.733, 9.122], [7.446, 0.593, 9.943], [0.104, 12.148, 10.318], [4.14, 3.522, 10.262], [1.761, 9.555, 10.308], [3.432, 7.048, 10.312], [3.803, 0.215, 10.431], [7.675, 7.637, 10.6], [4.999, 12.634, 10.836], [1.297, 4.074, 10.804], [5.638, 5.929, 11.004], [7.005, 2.833, 11.091], [1.392, 14.815, 11.226], [2.702, 12.028, 11.295], [4.477, 9.067, 11.354], [6.694, 13.803, 12.231], [4.608, 1.79, 12.132], [3.226, 4.994, 12.138], [1.912, 7.771, 12.394], [0.298, 10.812, 12.41], [7.324, 0.843, 12.48], [2.767, 10.081, 12.688], [3.785, 14.323, 12.624], [1.761, 2.125, 12.536], [5.641, 4.2, 12.657], [4.444, 7.146, 12.808], [0.189, 5.37, 12.604], [1.257, 13.12, 12.856], [6.709, 8.167, 12.913], [5.105, 11.325, 12.972], [3.395, 0.921, 14.088], [1.845, 4.102, 14.037], [1.058, 15.186, 14.22], [6.694, 10.122, 14.433], [5.849, 0.193, 14.255], [5.174, 13.273, 14.369], [0.561, 7.135, 14.405], [7.133, 2.865, 14.125], [2.718, 11.997, 14.442], [4.283, 8.984, 14.495], [4.201, 3.422, 14.382], [1.392, 9.481, 14.62], [5.759, 5.896, 14.532], [2.944, 6.38, 14.564], [7.505, 12.444, 14.624], [0.432, 5.121, 15.678], [1.791, 2.141, 15.508], [6.656, 8.209, 15.912], [5.092, 11.276, 15.912], [3.416, 14.429, 15.612], [5.899, 3.92, 16.065], [7.293, 1.062, 15.992], [4.381, 7.229, 16.313], [2.944, 10.112, 16.372], [1.283, 13.287, 16.191], [1.603, 7.651, 16.686], [3.017, 4.541, 16.664], [7.745, 10.636, 16.835], [6.069, 13.868, 16.593], [4.479, 1.44, 16.367], [6.138, 5.965, 17.518], [7.777, 3.069, 17.512], [4.874, 9.199, 17.89], [3.032, 12.302, 17.576], [1.344, 15.432, 17.31], [1.268, 5.624, 17.943], [2.678, 2.393, 17.76], [7.556, 8.546, 18.18], [5.892, 11.773, 18.113], [4.199, 14.87, 17.848], [3.529, 6.721, 18.489], [5.03, 3.458, 18.235], [2.096, 9.704, 18.587], [0.323, 12.934, 18.388], [6.473, 0.632, 18.236]]}, "structure_relaxed_in_r2scan": {"lattice_angstrom": [[7.738, 0.0, 0.0], [0.0, 15.477, 0.0], [-3.086, 5.582, 35.553]], "species": ["Pd", "Pd", "Pd", "Pd", "Pd", "Pd", "Pd", "Si", "Pd", "Si", "Pd", "Si", "Si", "Si", "Pd", "Pd", "Pd", "Pd", "Pd", "Si", "Si", "Si", "Si", "Pd", "Si", "Pd", "Pd", "Pd", "Pd", "Pd", "Pd", "Pd", "Pd", "Pd", "Pd", "Al", "Al", "Pd", "Al", "Al", "Al", "Al", "Pd", "Al", "Al", "P", "P", "P", "P", "P", "P", "P", "P", "Al", "Al", "Al", "Al", "Al", "Al", "Al", "Al", "P", "P", "P", "P", "P", "P", "P", "P", "Al", "Al", "Al", "Al", "Al", "Al", "Al", "Al", "P", "P", "P", "P", "P", "P", "P", "P", "Al", "Al", "Al", "Al", "Al", "Al", "Al", "Al", "P", "P", "P", "P", "P", "P", "P", "P", "Al", "Al", "Al", "Al", "Al", "Al", "Al", "Al", "P", "P", "P", "P", "P", "P", "P", "P", "Al", "Al", "Al", "Al", "Al", "Al", "Al", "Al", "P", "P", "P", "P", "P", "P", "P", "P", "Al", "Al", "Al", "Al", "Al", "Al", "Al", "Al", "P", "P", "P", "P", "P", "P", "P", "P", "Al", "Al", "Al", "Al", "Al", "Al", "Al", "Al", "P", "P", "P", "P", "P", "P", "P", "P", "Al", "Al", "Al", "Pd", "Al", "Al", "Al", "Al", "Al", "Pd", "Pd", "Pd", "Pd", "Pd", "Pd", "Pd", "Pd", "Pd", "Pd", "Si", "Si", "Pd", "Pd", "Si", "Si", "Pd", "Si", "Pd", "Pd", "Si", "Si", "Pd", "Si", "Pd", "Si", "Si", "Pd", "Pd", "Pd", "Pd", "Pd", "Pd", "Pd", "Pd", "Pd", "Pd", "Pd", "Pd", "Pd", "Si", "Si", "Si", "Si", "Si", "Pd", "Pd", "Pd", "Pd", "Pd", "Pd", "Pd", "Pd", "Pd", "Pd", "Si", "Si", "Si", "Si", "Si", "Pd", "Pd", "Pd", "Pd", "Pd"], "cartesian_positions_angstrom": [[0.925, 8.208, -15.924], [7.145, 11.084, -16.019], [2.897, 14.83, -15.913], [5.696, 14.128, -15.986], [5.733, 8.656, -15.95], [7.375, 5.578, -15.748], [4.356, 11.554, -15.974], [2.072, 12.484, -15.886], [1.523, 2.045, -15.672], [0.474, 15.26, -15.788], [2.753, 4.87, -15.73], [5.02, 6.22, -15.678], [3.291, 9.345, -15.742], [6.831, 3.024, -15.482], [4.352, 1.902, -15.5], [3.426, 7.395, -14.303], [1.725, 10.671, -14.377], [0.23, 13.251, -14.411], [6.875, 0.871, -14.174], [4.455, 15.308, -14.152], [1.144, 6.304, -14.102], [5.772, 12.168, -14.1], [7.073, 9.511, -14.049], [5.368, 4.248, -13.837], [3.027, 3.207, -13.875], [0.66, 3.926, -13.851], [3.411, 13.018, -13.78], [4.651, 9.981, -13.627], [6.24, 7.22, -13.608], [1.818, -0.128, -13.372], [1.139, 8.315, -12.977], [4.752, 1.66, -12.602], [5.823, 14.156, -12.632], [2.646, 5.49, -12.44], [7.13, 11.243, -12.308], [1.373, 12.961, -12.248], [4.262, 7.646, -11.934], [1.932, 2.384, -11.952], [0.008, 0.185, -11.746], [4.424, 11.719, -11.715], [7.248, 3.918, -11.744], [3.52, 15.267, -11.592], [2.14, 10.635, -11.655], [4.241, 3.857, -11.486], [7.205, 7.567, -11.375], [3.952, 9.577, -10.443], [7.733, 9.68, -10.441], [0.03, 13.671, -10.332], [7.676, 2.032, -10.281], [3.835, 5.857, -10.27], [3.911, 1.849, -10.208], [3.947, 13.478, -10.138], [7.648, 5.66, -10.157], [1.944, 9.659, -9.047], [5.843, 9.707, -8.991], [1.902, 1.977, -8.917], [5.9, 13.556, -8.849], [1.901, 5.788, -8.889], [1.927, 13.511, -8.865], [5.823, 1.917, -8.817], [5.745, 5.788, -8.828], [1.91, 7.76, -7.58], [1.939, 11.549, -7.562], [5.778, 7.78, -7.554], [5.832, 11.591, -7.543], [1.952, 0.014, -7.552], [1.93, 3.87, -7.51], [5.852, 15.468, -7.475], [5.768, 3.858, -7.474], [3.874, 11.602, -6.178], [3.877, 0.0, -6.156], [3.845, 3.864, -6.128], [3.843, 7.75, -6.179], [0.02, 11.592, -6.164], [0.046, 0.002, -6.136], [-0.009, 3.871, -6.147], [-0.014, 7.746, -6.18], [3.869, 13.542, -4.788], [3.869, 1.935, -4.788], [3.869, 5.804, -4.788], [3.869, 9.673, -4.788], [0.0, 13.542, -4.788], [0.0, 1.935, -4.788], [0.0, 5.804, -4.788], [0.0, 9.673, -4.788], [5.804, 9.673, -3.42], [5.804, 13.542, -3.42], [5.804, 1.935, -3.42], [5.804, 5.804, -3.42], [1.935, 9.673, -3.42], [1.935, 13.542, -3.42], [1.935, 1.935, -3.42], [1.935, 5.804, -3.42], [5.804, 11.608, -2.052], [5.804, 0.0, -2.052], [5.804, 3.869, -2.052], [5.804, 7.738, -2.052], [1.935, 11.608, -2.052], [1.935, 0.0, -2.052], [1.935, 3.869, -2.052], [1.935, 7.738, -2.052], [0.0, 7.738, -0.684], [0.0, 11.608, -0.684], [0.0, 0.0, -0.684], [0.0, 3.869, -0.684], [3.869, 7.738, -0.684], [3.869, 11.608, -0.684], [3.869, 0.0, -0.684], [3.869, 3.869, -0.684], [0.0, 9.673, 0.684], [0.0, 13.542, 0.684], [0.0, 1.935, 0.684], [0.0, 5.804, 0.684], [3.869, 9.673, 0.684], [3.869, 13.542, 0.684], [3.869, 1.935, 0.684], [3.869, 5.804, 0.684], [1.935, 5.804, 2.052], [1.935, 9.673, 2.052], [1.935, 13.542, 2.052], [1.935, 1.935, 2.052], [5.804, 5.804, 2.052], [5.804, 9.673, 2.052], [5.804, 13.542, 2.052], [5.804, 1.935, 2.052], [1.935, 7.738, 3.42], [1.935, 11.608, 3.42], [1.935, 0.0, 3.42], [1.935, 3.869, 3.42], [5.804, 7.738, 3.42], [5.804, 11.608, 3.42], [5.804, 0.0, 3.42], [5.804, 3.869, 3.42], [3.869, 3.869, 4.788], [3.869, 7.738, 4.788], [3.869, 11.608, 4.788], [3.869, 0.0, 4.788], [7.738, 3.869, 4.788], [7.738, 7.738, 4.788], [7.738, 11.608, 4.788], [7.738, 0.0, 4.788], [3.981, 5.811, 6.17], [3.873, 9.67, 6.234], [3.842, 13.534, 6.134], [3.829, 1.941, 6.109], [7.742, 5.8, 6.162], [7.706, 9.669, 6.225], [7.751, 13.548, 6.125], [7.706, 1.931, 6.13], [1.996, 5.749, 7.42], [5.802, 13.545, 7.444], [1.901, 1.928, 7.48], [5.749, 1.981, 7.471], [1.919, 13.557, 7.526], [1.916, 9.704, 7.602], [5.788, 9.689, 7.68], [5.884, 5.779, 7.671], [5.532, 15.482, 8.746], [2.271, 3.836, 8.762], [1.718, 7.591, 8.89], [5.985, 11.741, 8.932], [1.822, 0.038, 8.865], [2.073, 11.697, 8.961], [6.102, 3.772, 8.962], [5.683, 7.729, 9.119], [7.411, 0.475, 9.976], [0.157, 12.234, 10.32], [4.174, 3.512, 10.267], [1.708, 9.592, 10.282], [3.467, 6.981, 10.325], [3.766, 0.203, 10.38], [7.692, 7.602, 10.579], [4.998, 12.676, 10.836], [1.297, 4.09, 10.818], [5.666, 5.955, 11.057], [7.04, 2.787, 11.117], [1.426, 14.779, 11.214], [2.714, 12.032, 11.303], [4.432, 9.053, 11.342], [6.726, 13.813, 12.231], [4.615, 1.743, 12.097], [3.251, 4.968, 12.176], [1.884, 7.812, 12.354], [0.32, 10.824, 12.414], [7.409, 0.836, 12.476], [2.774, 10.097, 12.696], [3.799, 14.351, 12.627], [1.803, 2.21, 12.624], [5.654, 4.144, 12.618], [4.406, 7.167, 12.802], [0.218, 5.345, 12.664], [1.263, 13.108, 12.85], [6.697, 8.184, 12.9], [5.11, 11.324, 12.967], [3.437, 0.909, 14.092], [1.875, 4.12, 14.168], [1.053, 15.162, 14.221], [6.68, 10.129, 14.435], [5.896, 0.209, 14.246], [5.196, 13.301, 14.346], [0.545, 7.166, 14.382], [7.142, 2.887, 14.204], [2.693, 11.986, 14.458], [4.275, 8.997, 14.51], [4.227, 3.374, 14.359], [1.387, 9.479, 14.628], [5.685, 5.894, 14.49], [2.9, 6.417, 14.549], [7.505, 12.457, 14.616], [0.367, 5.192, 15.677], [1.838, 2.052, 15.53], [6.643, 8.177, 15.9], [5.072, 11.311, 15.891], [3.421, 14.434, 15.59], [5.872, 3.938, 16.063], [7.338, 1.016, 15.998], [4.341, 7.225, 16.309], [2.924, 10.151, 16.356], [1.282, 13.308, 16.181], [1.567, 7.637, 16.715], [2.957, 4.5, 16.621], [7.676, 10.618, 16.822], [6.01, 13.864, 16.617], [4.516, 1.432, 16.369], [6.048, 5.955, 17.486], [7.75, 3.066, 17.463], [4.811, 9.191, 17.843], [2.993, 12.299, 17.563], [1.355, 15.403, 17.359], [1.283, 5.593, 17.932], [2.705, 2.366, 17.776], [7.548, 8.551, 18.15], [5.875, 11.796, 18.095], [4.177, 14.914, 17.834], [3.522, 6.717, 18.508], [5.016, 3.47, 18.232], [2.096, 9.73, 18.566], [0.311, 12.926, 18.387], [6.503, 0.629, 18.232]]}}], "notes_on_the_results": {"notes": ["the chemical potentials given are in the middle of the range that the two crystals allow; the search could add or remove atoms at those, as if from a reservoir, and the interface energy includes what that gained; had the two crystals been their only source, with pure elements left over, the same cells would give about 1.9 J/m², or less if those elements reacted in turn"]}, "run_times": ["structure search with the learned potential PET-MAD, 3 runs (196 to 252 atoms): 1,084 to 1,361 s each on 16 vCPUs (AMD EPYC, Intel Xeon).", "r²SCAN relaxation in our DFT code, 2 runs (239 to 252 atoms): 325 to 1,352 s each on 16 vCPUs (AMD EPYC, Intel Xeon).", "r²SCAN single point in our DFT code (252 atoms): 902 s on 16 vCPUs (AMD EPYC).", "r²SCAN single point in our DFT code (239 atoms): 254 s on 16 vCPUs (AMD EPYC)."]}